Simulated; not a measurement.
{"property": "hyperfine couplings of a paramagnetic defect, as ESR and ENDOR would see them", "host": "α-Al₂O₃", "formula": "Al2O3", "defect": "Li on a site of Al", "symbol": "Li_Al", "charge": -1, "spin_S": "1/2", "method": "Every coupling is calculated by DFT, and not measured, in the plane-wave PAW program VASP 6.6.1 (a patched build), with the tensors as in Szász, Hornos, Marsman and Gali (Phys. Rev. B 88, 075202). Each is under its method's name: the screened hybrid HSE06; DD-PBE0, an unscreened hybrid with a share of 1/ε∞ = 0.322 of exact exchange (with ε∞ from r²SCAN in our DFT code); the meta-GGA r²SCAN; or the GGA PBEsol. With less exact exchange a trapped carrier tends to spread further. The cell has 190 sites, on r²SCAN's lattice from our DFT code, with the Γ point alone, a cutoff of 435 eV and the PAW files Al_GW, Li_sv_GW and O. The starting structure and the spin came from an earlier search over sites, shapes and spins, in r²SCAN and HSE06 in our DFT code. HSE06 relaxed it at that spin, aiming at forces under 0.05 eV/Å. Each method was then made self-consistent at that one structure and spin, from HSE06's orbitals. The contact term includes VASP's perturbative term for the core's polarisation at O, which VASP finds with a GGA's potential in every method. It leaves out the frozen core's polarisation at Al. The calculation is scalar-relativistic, with no spin–orbit coupling, and so has no g shift and no orbital term. It has no vibrations either. Nuclear spins, moments and abundances are from EasySpin's table, after Stone (IAEA INDC(NDS)-0658 and 0650).", "lab_check": "For nuclei other than transition-metal guests' own, the method passed its check against 73 measured couplings of 45 centres: HSE06's median error in a coupling's size was 7%, with 65 within 30%. DD-PBE0's was 7%, r²SCAN's 10% and PBEsol's 19%. HSE06's median error in 16 measured quadrupole couplings' sizes was 8%, and 58 of 71 centres had the point group of their source's model. Signs weren't checked, and many of the measured values were read from abstracts or from others' tables. Another 8 measured centres have no finished calculation.", "known_error": "In tests in HSE06 on a few centres, the largest coupling of the atom with the most spin changed by up to 7% in a cell twice as large (5 centres, in SiC, AlN, Si₃N₄ and HfO₂), by up to 3% with a higher cutoff and finer grids (9 centres), and by under 1% when relaxed further (10). In the first two of those tests, weaker couplings changed by up to 11% and 6%. All of those were at the Γ point. For five more centres in smaller cells of InGaZnO₄, In₂O₃ and ZnO, three of them at a mean-value point, the higher cutoff and finer grids changed none by over 4%. In narrower gaps the spin reaches further, and the errors are larger: for Se⁺ in Si, in PBEsol, 512 sites on a mesh changed the nearest Si's coupling by about 20%, and a weaker one by over a factor of two. Each PAW file was tested on a few small radicals or free ions, against all-electron X2C in PySCF in the same functional, with the coupling's operator by our own code. Each isotope below has VASP's error in a for the worst test with s-like spin, and for the worst with pure p or d spin, whose a comes from polarisation alone, where there was such a test. Those errors are percentages of the all-electron HSE06 value, and a positive one lies on the side away from zero. With p or d spin, much of r²SCAN's and PBEsol's difference from HSE06 in a is this error in the core's treatment, so b and the atoms' spins compare the functionals more fairly. The field gradients weren't tested in that way. Quadrupole couplings of B, Zn, Ga, Ge and In may be somewhat off. Searching 61 defects again, with three times the random moves, found a lower state at 7 of their 183 stable charges (4%).", "definitions": "Couplings are for H = S·A·I, with the state's whole spin S, and include the sign of the isotope's magnetic moment. The isotropic part a is the contact term. The axial part b is half of the dipolar principal value of largest size, so an axial tensor has a + 2b along its axis and a − b across it. At g = 2, 28.0 MHz splits a line by 1 mT. Vzz is the electric field gradient's principal value of largest size, and η is |Vxx − Vyy|/|Vzz|. In the methods other than HSE06, b and Vzz are from the principal values whose axes lie nearest to HSE06's. An atom's spin is the net spin, in electrons, of all the space that is nearer to it than to any other atom, so a vacancy's is shared among its neighbours. The parts by angular momentum are those within its PAW sphere, which misses much of a diffuse orbital and can take in some of a neighbour's. Places are in Å from the defect's middle. They and the axes are in the Cartesian frame of the primitive cell below. A small v is a vacancy.", "notes": ["The quadrupole coupling of Al may be somewhat too small, through its PAW file.", "The quadrupole coupling of Li may be somewhat too large. "], "structure_in_HSE06": {"in_words": "One Li lies on a 6-fold site of Al, with 5 O at 1.83 to 2.23 Å.", "atoms_as_element_x_y_z_spin": ["Li 0.00 0.00 0.00 0.00", "O -0.76 1.55 0.63 0.00", "O 1.79 -0.22 0.62 0.01", "O -0.96 -1.53 0.59 0.02", "O 0.77 1.21 -1.66 0.01", "O -1.46 -0.10 -1.68 0.02", "O 0.86 -1.45 -1.73 0.78"]}, "spin_on_all_atoms_by_element": {"HSE06": {"Al": -0.02, "Li": 0.0, "O": 1.02}, "DD-PBE0": {"Al": -0.02, "Li": 0.0, "O": 1.02}, "r²SCAN": {"Al": -0.02, "Li": 0.0, "O": 1.02}, "PBEsol": {"Al": -0.01, "Li": 0.0, "O": 1.0}}, "isotopes": {"⁷Li": {"I": "3/2", "γ/2π_MHz/T": 16.548, "Q_barn": -0.04, "natural_abundance_percent": 92.41, "tests_on_radicals": {"with s-like spin": {"all_electron_a_in_HSE06_MHz": 385, "VASP's_error_percent": {"HSE06": -5, "r²SCAN": -7, "PBEsol": -4}}}}, "¹⁷O": {"I": "5/2", "γ/2π_MHz/T": -5.774, "Q_barn": -0.0256, "natural_abundance_percent": 0.038, "tests_on_radicals": {"with s-like spin": {"all_electron_a_in_HSE06_MHz": -275, "VASP's_error_percent": {"HSE06": 3, "r²SCAN": 15, "PBEsol": 6}}, "with pure p spin": {"all_electron_a_in_HSE06_MHz": -58.8, "VASP's_error_percent": {"HSE06": 5, "r²SCAN": 69, "PBEsol": 19}}, "VASP's_error_in_b_in_HSE06_percent": 2}}, "²⁷Al": {"I": "5/2", "γ/2π_MHz/T": 11.103, "Q_barn": 0.1466, "natural_abundance_percent": 100.0, "tests_on_radicals": {"with s-like spin": {"all_electron_a_in_HSE06_MHz": 640, "VASP's_error_percent": {"HSE06": -1, "r²SCAN": -5, "PBEsol": 0}}, "with pure p spin": {"all_electron_a_in_HSE06_MHz": -118, "VASP's_error_percent": {"HSE06": 4, "r²SCAN": 11, "PBEsol": -4}}, "VASP's_error_in_b_in_HSE06_percent": 0}}}, "about_the_shells": "No symmetry was imposed on the runs. The approximate point group has those of the crystal's operations that keep the nearby atoms within 0.07 Å (0.2 Å in a flexible network, if its bonds match), and the main spins and their couplings within 15%, in HSE06 or on a mesh if one was run. Spins and tensors are averaged over it, since the supercell and its k-point often have less symmetry than the defect. Where they split like nuclei by more than that, the group found is too low. A shell is the nuclei of one element that lie about as far from the defect's middle and whose principal values match within about 5% of the largest, by symmetry or by chance. Its values are their mean, and its place, neighbours and axis are those of one of them. Only the defect's own atoms, those with the most spin and the most strongly coupled are given, and none that lies nearly as close to the defect's image in the next cell. The values are for one frozen structure, whose spin can be gathered on fewer atoms than ESR finds. A real centre that hops or tunnels between like distortions shows their average, and one on another of the host's sites may differ.", "approximate_point_group": "C1", "shells": [{"nucleus": "⁷Li", "count": 1, "role": "the defect's own", "place_Å": "0.00 0.00 0.00", "from_the_nearest_atom_with_the_most_spin_Å": 2.41, "neighbours": "5 O at 1.83 to 2.23 Å", "spin_on_each_atom": {"HSE06": 0.002, "DD-PBE0": 0.002, "r²SCAN": 0.0, "PBEsol": 0.002}, "isotropic_a_MHz": {"HSE06": -2.39, "DD-PBE0": -2.36, "PBEsol": -1.5}, "axial_b_MHz": {"HSE06": 1.91, "DD-PBE0": 2.04, "r²SCAN": 1.57, "PBEsol": 1.24}, "principal_values_in_HSE06_MHz": [-4.34, -4.26, 1.43], "axis_of_b_in_HSE06": "-0.32 0.63 0.70", "quadrupole_coupling_eQVzz/h_MHz": {"HSE06": -0.16, "DD-PBE0": -0.16, "r²SCAN": -0.16, "PBEsol": -0.14}}, {"nucleus": "¹⁷O", "count": 1, "role": "the one with the most spin in HSE06", "place_Å": "0.86 -1.45 -1.73", "neighbours": "3 Al at 1.87 to 2.01 Å", "spin_on_each_atom": {"HSE06": 0.776, "DD-PBE0": 0.82, "r²SCAN": 0.671, "PBEsol": 0.536}, "spin_in_its_sphere_in_HSE06": {"s": 0.012, "p": 0.635}, "isotropic_a_MHz": {"HSE06": -51.9, "DD-PBE0": -58.5, "r²SCAN": -88.2, "PBEsol": -24.8}, "core's_part_of_a_in_HSE06_MHz": 102, "axial_b_MHz": {"HSE06": -121, "DD-PBE0": -127, "r²SCAN": -106, "PBEsol": -83.2}, "principal_values_in_HSE06_MHz": [-294, 69.4, 69.2], "axis_of_b_in_HSE06": "-0.58 0.22 0.78", "quadrupole_coupling_eQVzz/h_MHz": {"HSE06": -12.9, "DD-PBE0": -13.8, "r²SCAN": -10.8, "PBEsol": -7.77}, "η_in_HSE06": 0.21}, {"nucleus": "¹⁷O", "count": 1, "place_Å": "1.48 -2.81 -3.72", "from_the_nearest_atom_with_the_most_spin_Å": 2.49, "neighbours": "4 Al at 1.87 to 2.01 Å", "spin_on_each_atom": {"HSE06": 0.111, "DD-PBE0": 0.094, "r²SCAN": 0.13, "PBEsol": 0.137}, "spin_in_its_sphere_in_HSE06": {"s": 0.003, "p": 0.099}, "isotropic_a_MHz": {"HSE06": -17.0, "DD-PBE0": -18.1, "r²SCAN": -22.0, "PBEsol": -10.9}, "core's_part_of_a_in_HSE06_MHz": 16.4, "axial_b_MHz": {"HSE06": -19.8, "DD-PBE0": -17.1, "r²SCAN": -22.5, "PBEsol": -22.5}, "principal_values_in_HSE06_MHz": [-56.7, 2.84, 2.75], "axis_of_b_in_HSE06": "-0.19 0.60 0.78", "quadrupole_coupling_eQVzz/h_MHz": {"HSE06": -1.04, "DD-PBE0": -1.13, "r²SCAN": -0.97, "PBEsol": -0.99}, "η_in_HSE06": 0.8}, {"nucleus": "²⁷Al", "count": 1, "place_Å": "-0.04 -2.91 -2.48", "from_the_nearest_atom_with_the_most_spin_Å": 1.87, "neighbours": "6 O at 1.83 to 1.97 Å", "spin_on_each_atom": {"HSE06": -0.007, "DD-PBE0": -0.008, "r²SCAN": -0.007, "PBEsol": -0.004}, "spin_in_its_sphere_in_HSE06": {"s": -0.003, "p": -0.005, "d": -0.001}, "isotropic_a_MHz": {"HSE06": -24.2, "DD-PBE0": -24.6, "r²SCAN": -22.2, "PBEsol": -18.7}, "axial_b_MHz": {"HSE06": 1.17, "DD-PBE0": 1.24, "r²SCAN": 0.91, "PBEsol": 0.78}, "principal_values_in_HSE06_MHz": [-25.8, -25.0, -21.9], "axis_of_b_in_HSE06": "0.39 0.80 0.45", "quadrupole_coupling_eQVzz/h_MHz": {"HSE06": -2.26, "DD-PBE0": -2.37, "r²SCAN": -2.09, "PBEsol": -2.27}, "η_in_HSE06": 0.24}, {"nucleus": "²⁷Al", "count": 1, "place_Å": "2.44 -1.41 -0.65", "from_the_nearest_atom_with_the_most_spin_Å": 1.92, "neighbours": "6 O at 1.86 to 1.95 Å", "spin_on_each_atom": {"HSE06": -0.005, "DD-PBE0": -0.006, "r²SCAN": -0.006, "PBEsol": -0.003}, "spin_in_its_sphere_in_HSE06": {"s": -0.002, "p": -0.004, "d": -0.001}, "isotropic_a_MHz": {"HSE06": -17.0, "DD-PBE0": -17.5, "r²SCAN": -16.3, "PBEsol": -13.3}, "axial_b_MHz": {"HSE06": 1.04, "DD-PBE0": 1.09, "r²SCAN": 0.79, "PBEsol": 0.66}, "principal_values_in_HSE06_MHz": [-18.1, -17.9, -14.9], "axis_of_b_in_HSE06": "0.82 0.03 0.57", "quadrupole_coupling_eQVzz/h_MHz": {"HSE06": 4.79, "DD-PBE0": 5.04, "r²SCAN": 4.06, "PBEsol": 3.45}, "η_in_HSE06": 0.81}, {"nucleus": "¹⁷O", "count": 1, "place_Å": "-1.46 -0.10 -1.68", "from_the_nearest_atom_with_the_most_spin_Å": 2.69, "neighbours": "3 Al at 1.80 to 1.86 Å and 1 Li at 2.23 Å", "spin_on_each_atom": {"HSE06": 0.025, "DD-PBE0": 0.021, "r²SCAN": 0.032, "PBEsol": 0.033}, "spin_in_its_sphere_in_HSE06": {"s": 0.001, "p": 0.023}, "isotropic_a_MHz": {"HSE06": -3.99, "DD-PBE0": -4.41, "r²SCAN": -4.81, "PBEsol": -1.15}, "core's_part_of_a_in_HSE06_MHz": 3.63, "axial_b_MHz": {"HSE06": -4.76, "DD-PBE0": -4.2, "r²SCAN": -5.85, "PBEsol": -5.54}, "principal_values_in_HSE06_MHz": [-13.5, 0.8, 0.75], "axis_of_b_in_HSE06": "0.90 -0.43 0.06", "quadrupole_coupling_eQVzz/h_MHz": {"HSE06": 3.68, "DD-PBE0": 3.67, "r²SCAN": 3.58, "PBEsol": 3.49}, "η_in_HSE06": 0.16}, {"nucleus": "²⁷Al", "count": 1, "place_Å": "-0.01 -0.01 -2.84", "from_the_nearest_atom_with_the_most_spin_Å": 2.01, "neighbours": "6 O at 1.86 to 2.01 Å", "spin_on_each_atom": {"HSE06": -0.006, "DD-PBE0": -0.006, "r²SCAN": -0.005, "PBEsol": -0.004}, "spin_in_its_sphere_in_HSE06": {"s": -0.001, "p": -0.003, "d": -0.002}, "isotropic_a_MHz": {"HSE06": -11.1, "DD-PBE0": -11.2, "r²SCAN": -10.6, "PBEsol": -10.3}, "axial_b_MHz": {"HSE06": 0.92, "DD-PBE0": 1.0, "r²SCAN": 0.66, "PBEsol": 0.45}, "principal_values_in_HSE06_MHz": [-12.1, -11.9, -9.23], "axis_of_b_in_HSE06": "-0.42 0.73 -0.54", "quadrupole_coupling_eQVzz/h_MHz": {"HSE06": 4.13, "DD-PBE0": 4.34, "r²SCAN": 3.5, "PBEsol": 2.94}, "η_in_HSE06": 0.59}, {"nucleus": "¹⁷O", "count": 1, "place_Å": "-0.96 -1.53 0.59", "from_the_nearest_atom_with_the_most_spin_Å": 2.95, "neighbours": "3 Al at 1.79 to 1.90 Å and 1 Li at 1.90 Å", "spin_on_each_atom": {"HSE06": 0.019, "DD-PBE0": 0.016, "r²SCAN": 0.03, "PBEsol": 0.045}, "spin_in_its_sphere_in_HSE06": {"s": 0.001, "p": 0.017}, "isotropic_a_MHz": {"HSE06": -2.52, "DD-PBE0": -2.8, "r²SCAN": -4.15, "PBEsol": -2.55}, "core's_part_of_a_in_HSE06_MHz": 2.78, "axial_b_MHz": {"HSE06": -3.67, "DD-PBE0": -3.16, "r²SCAN": -5.34, "PBEsol": -7.42}, "principal_values_in_HSE06_MHz": [-9.87, 1.16, 1.14], "axis_of_b_in_HSE06": "-0.70 -0.10 0.71", "quadrupole_coupling_eQVzz/h_MHz": {"HSE06": 2.88, "DD-PBE0": 2.87, "r²SCAN": 2.81, "PBEsol": 2.57}, "η_in_HSE06": 0.36}], "agreement_between_methods": {"about": "Each is against HSE06. The overlap is 1 − Σ|s − s′|/Σ(|s| + |s′|) over all atoms, and is 1 where their spins are the same. The counts and the mean are over the shells above that have a principal value of 5 MHz or more in HSE06, and the mean is of the changes' sizes, in the principal value whose axis lies nearest to that of HSE06's largest.", "DD-PBE0": {"overlap_of_the_atoms'_spins": 0.96, "shells_with_the_same_sign_of_a": "7 of 7", "same_strongest_shell": true, "mean_change_in_the_largest_principal_value_percent": 5}, "r²SCAN": {"overlap_of_the_atoms'_spins": 0.9, "shells_with_the_same_sign_of_a": "7 of 7", "same_strongest_shell": true, "mean_change_in_the_largest_principal_value_percent": 16}, "PBEsol": {"overlap_of_the_atoms'_spins": 0.77, "shells_with_the_same_sign_of_a": "7 of 7", "same_strongest_shell": true, "mean_change_in_the_largest_principal_value_percent": 26}}, "host_crystal": {"space_group": "R-3c", "primitive_cell_Å": ["-4.7596 0.0000 0.0000", "2.3798 -4.1219 0.0000", "-2.3798 1.3740 4.3321"], "supercell_matrix": [[-2, -3, -1], [0, 2, -1], [3, 0, -1]], "nearest_image_Å": 12.7}, "run_times": ["a rough start in PBEsol or PBEsol+U, an HSE06 relaxation, and the couplings in HSE06 and then in the three other methods, in VASP (190 atoms): 3,382 s on 16 vCPUs (Intel Xeon)."]}